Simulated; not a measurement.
{"formula": "RbAm2Cl8", "space_group": "C2/m", "property": "magnetic ground state among collinear orders", "method": {"name": "r²SCAN+rVV10", "program": "dft", "known_error": "On compounds of Ce, Yb and the actinides in our tests, it told rightly whether a magnet has a net moment or is an antiferromagnet in 29 of 41, and gave moments to 30 of 43 that have no magnetic order."}, "notes": ["The moments are spins alone, and a site's is that within a sphere whose radius is about 0.4 of its atom's shortest bond.", "A label such as Cl1 counts that element's sites, in the structure's order.", "The values with spin–orbit coupling rest on a further run, with no atom moved and the spins started along c. All the others leave it out.", "The polarisation is averaged over about 0.1 eV.", "Nearly all the compounds of Am from which the hull is built are copies of like elements' compounds, so a missing competing phase is likelier than usual.", "A partly filled 5f shell has several states in r²SCAN, and a calculation can end in one that is up to 0.1 eV per atom above the lowest, with another gap and another ranking of the magnetic orders. In our tests against measurement, r²SCAN bound trivalent americium too weakly, by about 0.8 eV for each Am atom, and tetravalent by 0.4. So it can make americium divalent where it really isn't.", "The moments on americium are the spins alone, without the orbital moment, which opposes the spin and is usually as large or larger. The real moments on americium, and their order, may be quite different, or they may vanish.", "r²SCAN+rVV10 can give a metal moments that are too large, or that the real one lacks, and can choose the wrong order."], "caution": "Some of these results are doubtful; see the notes after them.", "values": {"magnetic_order": "ferromagnetic", "kind_of_order_is_decided_in_this_method": true, "net_moment_μB_per_formula_unit": 11.0, "magnetisation_T": 0.45, "site_moments_μB": {"Am": 5.58, "Cl1": -0.06, "Cl2": -0.12, "Cl3": -0.09}, "spin_polarisation_at_fermi_level_percent": 100, "whole_band_gap_of_the_insulating_spin_eV": 3.51, "with_spin_orbit": {"sizes_of_spin_moments_μB": {"Am": 5.33}, "net_spin_moment_μB_per_formula_unit": 10.67}, "without_it_on_the_same_k_points": {"sizes_of_spin_moments_μB": {"Am": 5.58}, "net_spin_moment_μB_per_formula_unit": 11.0}, "list_of_orders": [{"order": "parallel spins", "energy_meV_per_magnetic_atom": 0}, {"order": "spins opposed in none of the Am–Am pairs at 4.52 Å, half at 4.60 Å and none at 5.35 Å", "energy_meV_per_magnetic_atom": 9.6}, {"order": "spins opposed in none of the Am–Am pairs at 4.52 Å, all at 4.60 Å and none at 5.35 Å", "energy_meV_per_magnetic_atom": 19.9}, {"order": "spins opposed in all of the Am–Am pairs at 4.52 Å, none at 4.60 Å and none at 5.35 Å", "energy_meV_per_magnetic_atom": 23}, {"order": "spins opposed in none of the Am–Am pairs at 4.52 Å, none at 4.60 Å and all at 5.35 Å", "energy_meV_per_magnetic_atom": 31}]}, "structure": {"cell": {"a": 8.438, "b": 12.694, "c": 5.349, "beta": 100.32}, "sites": [["Rb", "2a", 0, 0, 0], ["Am", "4h", 0, 0.3219, 0.5], ["Cl", "4g", 0, 0.2607, 0], ["Cl", "4i", 0.3979, 0, 0.2164], ["Cl", "8j", 0.1917, 0.1368, 0.5774]], "relaxed_in": "r²SCAN+rVV10", "starting_structure": "a guess, made by putting other elements into another crystal's structure, with its cell estimated from like compounds, by learned potentials and a fit to DFT's volumes"}, "ground_state": {"method": "r²SCAN+rVV10", "program": "dft", "energy_above_hull_meV_per_atom": 11}, "notes_on_the_results": {"notes": ["By their coarse meshes of k-points, the list's energies can be several meV off.", "The pairs that Cl bridges at over 140° are Am–Cl–Am at 5.35 Å (148°).", "This is the lowest state found from 12 collinear starts. The list's distances and energies, per Am, are from rougher runs with fewer k-points, on the structure relaxed from parallel spins. With the two compared states relaxed and with the full k-points, the best other state lies 4.7 meV per Am higher. The list leaves out further states, from +27 up.", "It is a half-metal, with its gap in the minority spin. r²SCAN puts the filled 5f levels of americium too high and the empty ones too low, which can close a gap, and then makes its magnetic order and spin polarisation unreliable. Such salts are usually insulators, so the real crystal may well have a gap.", "Spin–orbit coupling takes the ground state's density of states at the Fermi level from 0.62 to 0.78 per eV per atom. So large a change may come from a sharp peak, and is then unreliable."]}}